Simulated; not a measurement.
{"material": "amorphous SiO₂/largely crystalline HfO₂ with an oxide layer of 75% V and 25% Sn", "family": "dipole layers between amorphous silica and largely crystalline hafnia", "design": {"dopant": "Sn", "codopant": "V", "share": 75}, "added_cations_1e14_per_cm2": {"Sn": 1.81, "V": 5.44}, "method": "Learned potentials made this structure. NEP89 quenched the two films, and PET-MAD relaxed them, and then, with every mass set to 25 u, melted the middle of the stack at 5000 K, held it at 3200 K for 4.5 ps, cooled it to 1400 K in 9 ps and then to 100 K, and relaxed it. r²SCAN at 500 eV (PAW, Γ point, dipole correction) then relaxed it for up to 12 steps, towards 0.12 eV/Å. Atoms tagged 0 stayed where the potentials put them, and those tagged 2 moved as one body. The undoped stacks' and crystalline oxides' values were calculated beforehand in the DFT code, with the same PAW files. A threshold shift is the vacuum step of a blank, which is the same stack with a layer of HfO₂, less this stack's.", "check_against_measurements": "This method missed its check: for six elements, differences between mean shifts were 0.32 V off, where 0.25 was allowed and predicting no change gives 0.44. That supports a large change's direction, and not its size. The other quantities are unchecked. No measured shift was compared for Sn. No measured shift was compared for V.", "limits": "There is no silicon channel, gate metal or fixed charge, and the layer was put at the interface by hand. The potentials have no explicit long-range electrostatics. PET-MAD's energies favour large dipoles more than r²SCAN's do, so it probably exaggerates differences between layers. The slab's free faces can set its gap. The melt's height is fixed by an assumed volume for each oxide, which the added thickness mostly repeats.", "note": "This is one small glass. Its step scatters from glass to glass by 0.6 to 1.2 V, depending on the layer, so only the mean of many is a prediction. A state's shares are as the DFT code divides it among the atoms, and another division would give other shares.", "zero_of_the_shifts": "The blank only adds HfO₂ to HfO₂, which should shift nothing, yet its vacuum step lies 0.26 ± 0.05 V from that of the stack with no layer, for an unknown cause. So the zero of these shifts is unsure by about that much, and those from the blank were mostly more negative than the measured ones. This layer's mean shift is negative from the blank and positive from the stack with no layer, so the calculation doesn't show which way it moves a threshold.", "threshold_shift_of_all_cells_V": {"mean": -0.144, "standard_error": 0.078, "cells": 119, "mean_from_the_stack_with_no_layer": 0.134}, "r2SCAN": {"vacuum_step_hafnia_less_silica_eV": -0.742, "slab_gap_eV": 1.393, "highest_filled_state_shares": {"O": 0.95, "Si": 0.0, "Hf": 0.04, "V": 0.01, "Sn": 0.0}, "lowest_empty_state_shares": {"O": 0.41, "Si": 0.01, "Hf": 0.01, "V": 0.29, "Sn": 0.28}, "threshold_shift_V": -0.226, "largest_force_left_eV_per_angstrom": 0.277, "dopants": {"Sn": {"effective_coordination_number": 4.32, "oxygen_bond_angstrom": 1.994, "share_of_its_oxygens_on_Si": 0.11, "share_of_its_oxygens_on_Hf": 0.56}, "V": {"effective_coordination_number": 3.75, "oxygen_bond_angstrom": 1.73, "share_of_its_oxygens_on_Si": 0.12, "share_of_its_oxygens_on_Hf": 0.58}}, "Si_O_Si_bridges": 46, "oxygens_on_one_Si": 4, "O_O_bonds": 0}, "structure_from_the_learned_potentials": {"cell_angstrom": [10.5, 10.5, 30.0], "elements": "O O O Si O O Si O O Si Si Si O O Si Si O Si O Si O Si Si Si O O Si O Si O O O Si Si O O Si O O Si O O Si O O O O O O O O O O Si O Si Si O O Si O O O O O O O O Si O O O O Hf Hf O O O O O O O O Hf Hf O O Hf O O O Hf O O O O Hf Hf O O O O Hf O Hf O O O Hf O Hf Hf O O O O O Hf Hf Hf O O O Hf Hf O O Hf O Hf O O O Hf O Hf O O O O Hf O Hf O V V V O Sn O Sn O O O O O O O O O V V V O O O O O O O O", "tags": "011011110011110001000010000011011101011110111101000011001110011110001010212112212221211212111111112222111222212212111221122122111222221121122211111111111111111111111111111", "positions_angstrom": [[9.99, 1.163, 5.479], [6.789, 1.204, 11.005], [1.603, 9.542, 17.296], [6.334, 0.602, 7.269], [10.235, 8.178, 9.422], [8.598, 6.055, 13.786], [9.112, 4.503, 13.761], [0.455, 9.554, 11.454], [8.33, 4.993, 7.972], [7.31, 4.896, 9.236], [0.063, 1.796, 9.416], [4.341, 8.632, 9.978], [8.362, 9.537, 10.658], [0.303, 2.948, 10.517], [10.016, 8.405, 7.86], [2.273, 7.023, 7.089], [2.165, 5.665, 6.191], [8.35, 7.503, 13.098], [5.89, 4.426, 8.555], [10.462, 2.546, 6.268], [2.137, 4.033, 8.261], [7.879, 7.685, 6.046], [3.878, 3.26, 11.267], [8.198, 4.75, 6.355], [9.816, 9.944, 7.359], [5.176, 10.099, 6.717], [4.969, 8.501, 6.939], [7.59, 0.715, 6.251], [6.741, 3.986, 11.975], [7.076, 6.383, 9.899], [8.616, 7.689, 7.484], [5.29, 3.24, 12.123], [0.979, 3.968, 11.578], [9.733, 8.699, 10.864], [2.608, 6.528, 8.614], [7.525, 3.908, 10.511], [9.007, 10.452, 6.034], [2.445, 3.368, 12.07], [3.785, 4.511, 10.211], [7.78, 0.395, 10.012], [4.131, 1.812, 10.547], [3.49, 7.952, 6.495], [6.222, 6.792, 11.252], [9.497, 7.533, 11.935], [9.063, 1.297, 9.708], [4.921, 0.631, 12.858], [8.546, 9.016, 5.282], [10.442, 4.31, 12.779], [6.987, 0.029, 8.634], [0.841, 7.789, 7.138], [8.214, 6.169, 5.512], [1.482, 3.083, 5.908], [4.749, 7.353, 10.886], [5.222, 0.809, 11.301], [6.249, 7.796, 6.201], [5.566, 3.624, 7.156], [2.477, 5.126, 9.444], [6.974, 7.786, 12.27], [1.247, 0.7, 9.643], [2.477, 4.132, 6.676], [10.492, 2.224, 7.851], [7.853, 3.654, 13.103], [5.143, 9.898, 10.522], [2.768, 9.073, 10.074], [6.152, 5.471, 12.147], [5.664, 2.043, 7.469], [4.088, 3.887, 6.528], [4.992, 8.235, 8.528], [1.798, 10.187, 10.81], [6.736, 4.058, 6.108], [1.344, 5.253, 10.606], [9.41, 3.754, 5.925], [3.575, 0.42, 22.704], [9.09, 0.405, 20.569], [2.162, 5.676, 23.189], [3.551, 8.908, 13.591], [0.11, 7.539, 18.994], [8.783, 2.178, 24.668], [8.785, 9.174, 24.67], [4.276, 0.658, 15.253], [1.047, 0.427, 22.904], [6.298, 3.928, 22.904], [0.725, 9.178, 24.716], [6.509, 5.614, 19.122], [10.079, 0.426, 24.296], [2.085, 2.35, 17.201], [2.65, 0.471, 19.078], [2.163, 9.176, 23.189], [5.018, 5.818, 20.549], [8.784, 5.678, 24.671], [2.146, 3.967, 19.246], [9.011, 3.828, 20.564], [7.683, 1.965, 20.931], [5.047, 9.163, 21.151], [7.792, 5.686, 21.075], [4.857, 2.267, 20.752], [3.922, 7.556, 20.657], [6.174, 2.266, 19.033], [8.826, 7.421, 22.711], [3.533, 9.174, 24.662], [8.827, 0.422, 22.713], [0.724, 2.178, 24.717], [1.178, 9.247, 19.324], [2.433, 9.192, 21.019], [1.407, 5.905, 19.016], [6.299, 0.429, 22.903], [3.573, 3.924, 22.706], [1.045, 3.926, 22.901], [4.826, 7.426, 24.29], [2.47, 5.814, 20.993], [7.415, 9.178, 23.196], [2.161, 2.178, 23.188], [7.621, 9.216, 21.142], [5.972, 2.177, 24.717], [7.424, 3.872, 19.401], [0.394, 5.345, 17.287], [10.249, 2.217, 20.824], [4.826, 0.426, 24.289], [10.079, 3.926, 24.295], [1.194, 2.131, 19.323], [2.392, 2.136, 21.046], [1.048, 7.426, 22.903], [6.3, 7.428, 22.905], [3.763, 4.013, 20.518], [4.826, 3.926, 24.29], [5.973, 5.676, 24.718], [7.537, 7.496, 19.285], [2.958, 0.567, 16.857], [3.035, 5.644, 17.43], [7.413, 2.178, 23.195], [3.531, 2.175, 24.659], [3.533, 5.678, 24.66], [0.726, 5.676, 24.715], [10.078, 7.426, 24.295], [4.725, 1.335, 17.622], [9.155, 7.294, 20.514], [3.575, 7.422, 22.704], [5.005, 3.96, 18.886], [10.144, 9.127, 20.844], [8.824, 3.925, 22.713], [7.414, 5.677, 23.197], [5.973, 9.179, 24.717], [3.96, 0.437, 20.672], [10.242, 5.472, 20.321], [6.628, 9.223, 19.654], [2.95, 3.955, 16.566], [3.377, 10.469, 13.644], [2.0, 0.169, 14.939], [5.794, 1.793, 15.923], [7.214, 1.02, 14.712], [0.653, 9.13, 15.47], [5.637, 6.239, 17.35], [7.014, 9.547, 16.483], [0.049, 0.427, 19.093], [4.45, 3.444, 15.959], [9.405, 4.035, 15.291], [8.306, 5.322, 17.592], [5.677, 0.25, 19.531], [8.421, 8.706, 14.154], [4.029, 8.222, 16.406], [7.973, 10.055, 15.304], [4.22, 7.158, 17.573], [9.533, 4.362, 17.099], [7.087, 2.453, 17.239], [7.891, 10.189, 18.994], [9.548, 10.369, 15.929], [9.918, 3.266, 18.492], [2.462, 0.361, 12.112], [2.114, 4.263, 15.274], [2.698, 7.552, 18.974], [5.1, 8.115, 18.968]]}, "structure_after_r2SCAN": {"cell_angstrom": [10.5, 10.5, 30.0], "elements": "O O O Si O O Si O O Si Si Si O O Si Si O Si O Si O Si Si Si O O Si O Si O O O Si Si O O Si O O Si O O Si O O O O O O O O O O Si O Si Si O O Si O O O O O O O O Si O O O O Hf Hf O O O O O O O O Hf Hf O O Hf O O O Hf O O O O Hf Hf O O O O Hf O Hf O O O Hf O Hf Hf O O O O O Hf Hf Hf O O O Hf Hf O O Hf O Hf O O O Hf O Hf O O O O Hf O Hf O V V V O Sn O Sn O O O O O O O O O V V V O O O O O O O O", "tags": "011011110011110001000010000011011101011110111101000011001110011110001010212112212221211212111111112222111222212212111221122122111222221121122211111111111111111111111111111", "positions_angstrom": [[9.99, 1.163, 5.479], [6.813, 1.165, 10.987], [1.334, 8.99, 16.822], [6.334, 0.602, 7.269], [10.264, 8.156, 9.406], [8.843, 5.85, 13.802], [9.178, 4.244, 13.65], [0.432, 9.505, 11.452], [8.33, 4.993, 7.972], [7.31, 4.896, 9.236], [0.098, 1.658, 9.349], [4.377, 8.613, 9.978], [8.33, 9.434, 10.678], [0.457, 2.742, 10.471], [10.016, 8.405, 7.86], [2.273, 7.023, 7.089], [2.165, 5.665, 6.191], [8.659, 7.277, 13.097], [5.89, 4.426, 8.555], [10.462, 2.546, 6.268], [2.137, 4.033, 8.261], [7.879, 7.685, 6.046], [3.919, 3.323, 11.191], [8.198, 4.75, 6.355], [9.816, 9.944, 7.359], [5.176, 10.099, 6.717], [4.969, 8.501, 6.939], [7.59, 0.715, 6.251], [6.754, 3.967, 11.934], [7.171, 6.379, 9.967], [8.616, 7.689, 7.484], [5.297, 3.264, 12.085], [1.037, 3.836, 11.492], [9.734, 8.63, 10.834], [2.608, 6.528, 8.614], [7.529, 3.88, 10.483], [9.007, 10.452, 6.034], [2.513, 3.339, 12.02], [3.804, 4.621, 10.208], [7.798, 0.327, 10.004], [4.2, 1.938, 10.372], [3.49, 7.952, 6.495], [6.383, 6.821, 11.35], [9.63, 7.353, 11.816], [9.114, 1.177, 9.725], [4.819, 0.683, 12.679], [8.546, 9.016, 5.282], [10.465, 4.102, 12.664], [6.987, 0.029, 8.634], [0.841, 7.789, 7.138], [8.214, 6.169, 5.512], [1.482, 3.083, 5.908], [4.964, 7.481, 10.983], [5.208, 0.882, 11.134], [6.249, 7.796, 6.201], [5.566, 3.624, 7.156], [2.464, 5.13, 9.423], [7.207, 7.7, 12.492], [1.219, 0.475, 9.451], [2.477, 4.132, 6.676], [10.492, 2.224, 7.851], [7.846, 3.529, 13.032], [5.051, 9.997, 10.36], [2.766, 8.906, 10.092], [6.248, 5.47, 12.195], [5.664, 2.043, 7.469], [4.088, 3.887, 6.528], [4.992, 8.235, 8.528], [1.76, 10.059, 10.682], [6.736, 4.058, 6.108], [1.298, 5.162, 10.557], [9.41, 3.754, 5.925], [3.571, -0.098, 22.313], [9.044, -0.098, 20.192], [2.158, 5.159, 22.798], [3.553, 8.78, 13.033], [0.022, 7.027, 18.64], [8.779, 1.66, 24.278], [8.781, 8.656, 24.279], [4.124, 0.246, 14.953], [1.043, -0.091, 22.513], [6.294, 3.41, 22.513], [0.721, 8.66, 24.325], [6.473, 5.08, 18.704], [10.075, -0.092, 23.905], [1.994, 1.831, 16.796], [2.593, -0.138, 18.657], [2.159, 8.658, 22.799], [4.982, 5.327, 20.123], [8.78, 5.16, 24.28], [2.127, 3.451, 18.838], [8.972, 3.343, 20.207], [7.648, 1.44, 20.523], [5.098, 8.634, 20.757], [7.755, 5.177, 20.652], [4.832, 1.759, 20.348], [3.895, 7.051, 20.271], [6.163, 1.742, 18.7], [8.822, 6.903, 22.321], [3.529, 8.656, 24.271], [8.823, -0.096, 22.322], [0.721, 1.66, 24.326], [1.093, 8.712, 19.013], [2.441, 8.687, 20.633], [1.357, 5.409, 18.724], [6.295, -0.089, 22.513], [3.57, 3.406, 22.315], [1.042, 3.409, 22.51], [4.823, 6.909, 23.9], [2.458, 5.308, 20.588], [7.411, 8.66, 22.806], [2.157, 1.66, 22.798], [7.642, 8.687, 20.752], [5.969, 1.659, 24.326], [7.403, 3.344, 19.004], [0.376, 4.89, 16.967], [10.216, 1.721, 20.454], [4.822, -0.092, 23.899], [10.075, 3.408, 23.904], [1.136, 1.633, 18.987], [2.381, 1.58, 20.622], [1.044, 6.908, 22.512], [6.296, 6.91, 22.515], [3.753, 3.509, 20.113], [4.823, 3.408, 23.899], [5.969, 5.158, 24.327], [7.415, 7.019, 18.915], [2.895, 0.074, 16.589], [2.976, 5.162, 17.065], [7.409, 1.66, 22.805], [3.528, 1.657, 24.269], [3.53, 5.16, 24.27], [0.722, 5.158, 24.325], [10.075, 6.908, 23.904], [4.583, 0.951, 17.273], [9.069, 6.808, 20.149], [3.572, 6.904, 22.314], [4.995, 3.455, 18.486], [10.147, 8.632, 20.481], [8.82, 3.407, 22.322], [7.41, 5.16, 22.807], [5.969, 8.661, 24.326], [3.933, -0.089, 20.286], [10.211, 4.975, 19.991], [6.554, 8.7, 19.304], [2.8, 3.531, 16.216], [3.343, 10.312, 13.302], [1.781, -0.191, 14.562], [5.554, 1.535, 15.59], [6.937, 0.614, 14.326], [0.233, 9.378, 15.253], [5.55, 5.797, 16.967], [6.848, 9.092, 16.032], [0.007, -0.076, 18.71], [4.304, 3.115, 15.465], [9.422, 3.561, 15.086], [8.27, 4.925, 17.291], [5.595, -0.262, 19.103], [9.075, 8.504, 14.167], [3.887, 7.794, 16.032], [7.804, 9.846, 15.022], [4.131, 6.715, 17.193], [9.507, 3.935, 16.845], [7.002, 1.916, 16.82], [7.828, 9.683, 18.622], [9.242, 10.501, 15.814], [9.89, 2.795, 18.153], [2.416, 0.41, 11.885], [1.908, 3.853, 14.969], [2.619, 7.073, 18.589], [4.99, 7.694, 18.546]]}, "run_times": ["melt and quench of 2 cells with the learned potential PET-MAD, 64 runs (171 atoms): 2,137 to 6,844 s each on 4 vCPUs (AMD EPYC, Intel Xeon).", "r²SCAN relaxation, 128 runs (171 atoms): 112 to 1,856 s each on 16 vCPUs (AMD EPYC, Intel Xeon).", "HSE06 single point, 4 runs (171 atoms): 634 to 1,281 s each on 16 vCPUs (AMD EPYC, Intel Xeon)."]}